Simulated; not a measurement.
{"material": "PtS₂ on Mo₀.₂₅W₀.₇₅Se₂", "family": "stacked monolayers of transition-metal dichalcogenides", "design": {"first": "Mo0.25W0.75Se2", "second": "PtS2"}, "what": "The band offsets of one monolayer on another. The barrier for an electron is the second sheet's conduction edge less the first's, and for a hole the first's valence edge less the second's. Where a sheet's two faces are of different elements, the one named last faces the other sheet. A polar sheet's free structure may be given either way up. No sheet's stability was tested. Structures are Cartesian, in Å.", "method": "Each free sheet is relaxed in r²SCAN+rVV10 within its structure type, after a rough relaxation in PBEsol. Its band edges against the vacuum are HSE06's, with r²SCAN's shift by spin–orbit coupling. A slightly strained common cell, relaxed in r²SCAN+rVV10, adds the dipole that joining makes. It stands for a twisted or incommensurate stack, on which the spacing and binding depend. The sheets' mixing of states and screening of each other are left out, as are excitons, and an alloy is one ordered cell. All is in VASP, without spin polarisation.", "check_against_measurements": {"summary": "Five measured barriers for electrons, all between dichalcogenides of Mo, W or Pt, were missed by 0.07 eV on average, and the difference between two that share a sheet by 0.13 eV, against 0.29 for predicting no change. Three are differences of excitons' energies that neglect their binding, so are probably too small (Baranowski 2017, Catanzaro 2023, Zhao 2024), one is converted from a valence offset (Li 2021, with Goryca 2019's gaps), and the only one from tunnelling spectra was missed by 0.26 eV (Zhang 2025). No polar sheet, no sheet of Zr, Hf or Pd, and no gap or binding energy was checked.", "properties": {"barrier for electrons": {"bar": "missed, with only five measured junctions and four independent changes, where it asks for six of each (their error in a change was 0.13 eV, against 0.29 for predicting none)", "least_change_taken_as_resolved": "0.3 eV"}}, "failed": {"barrier for holes": "an error in a change of 1.12 eV, against a bar of 0.35 and 1.07 for predicting no change, mostly through three doubtful measurements among nine"}}, "first": {"name": "Mo0.25W0.75Se2", "formula": "MoW3Se8", "structure_type": "trigonal prisms, with the metals ordered in a 2×2 cell", "edges_against_the_facing_vacuum_eV": {"r2SCAN": {"valence": -5.37, "conduction": -3.743}, "HSE06": {"valence": -5.562, "conduction": -3.591}, "HSE06_with_spin_orbit_shift": {"valence": -5.36, "conduction": -3.618}}, "edges_in_this_cell's_zone": ["K", "K"], "gap_eV": 1.741, "least_direct_gap_eV": 1.741, "vacuum_rise_from_far_to_facing_side_eV": -0.0, "before_relaxing": {"symbols": ["Se", "Mo", "Se", "Se", "W", "Se", "Se", "W", "Se", "Se", "W", "Se"], "cell": [[6.7072, 0.0, 0.0], [-3.3536, 5.808606, 0.0], [0.0, 0.0, 17.349461]], "positions": [[-0.0, 1.936202, 7.0], [0.0, 0.0, 8.674731], [-0.0, 1.936202, 10.349461], [-1.6768, 4.840505, 7.0], [-1.6768, 2.904303, 8.674731], [-1.6768, 4.840505, 10.349461], [3.3536, 1.936202, 7.0], [3.3536, 0.0, 8.674731], [3.3536, 1.936202, 10.349461], [1.6768, 4.840505, 7.0], [1.6768, 2.904303, 8.674731], [1.6768, 4.840505, 10.349461]]}, "relaxed": {"symbols": ["Se", "Mo", "Se", "Se", "W", "Se", "Se", "W", "Se", "Se", "W", "Se"], "cell": [[6.612208, 0.0, 0.0], [-3.306104, 5.72634, 0.0], [0.0, 0.0, 17.330514]], "positions": [[-0.0, 1.909514, 7.0], [-0.0, 0.0, 8.665257], [-0.0, 1.909514, 10.330514], [-1.652416, 4.771583, 7.0], [-1.647469, 2.866394, 8.665257], [-1.652416, 4.771583, 10.330514], [3.306104, 1.90878, 7.003111], [-0.0, 5.719893, 8.665257], [3.306104, 1.90878, 10.327403], [1.652416, 4.771583, 7.0], [1.647469, 2.866394, 8.665257], [1.652416, 4.771583, 10.330514]]}}, "second": {"name": "PtS2", "formula": "PtS2", "structure_type": "octahedra, like CdI₂", "edges_against_the_facing_vacuum_eV": {"r2SCAN": {"valence": -6.638, "conduction": -4.574}, "HSE06": {"valence": -7.033, "conduction": -4.344}, "HSE06_with_spin_orbit_shift": {"valence": -6.944, "conduction": -4.323}}, "edges_in_this_cell's_zone": ["0.49 Å⁻¹ from Γ", "0.46 Å⁻¹ from Γ"], "gap_eV": 2.621, "least_direct_gap_eV": 2.742, "vacuum_rise_from_far_to_facing_side_eV": -0.0, "before_relaxing": {"symbols": ["S", "Pt", "S"], "cell": [[3.4463, 0.0, 0.0], [-1.72315, 2.984583, 0.0], [0.0, 0.0, 16.719636]], "positions": [[-0.0, 1.989722, 7.0], [0.0, 0.0, 8.359818], [1.72315, 0.994861, 9.719636]]}, "relaxed": {"symbols": ["S", "Pt", "S"], "cell": [[3.526141, 0.0, 0.0], [-1.76307, 3.053728, 0.0], [0.0, 0.0, 16.491463]], "positions": [[-0.0, 2.035818, 7.0], [-0.0, 0.0, 8.245732], [1.76307, 1.017909, 9.491463]]}}, "alignment": "type II, with electrons in PtS₂ and holes in Mo₀.₂₅W₀.₇₅Se₂, 1.14 eV apart", "barriers_from_first_into_second_eV": {"electron": -0.598, "hole": 1.477}, "stack": {"principal_strains": [[-0.0191, -0.0191], [0.0203, 0.0203]], "spacing_A": 3.474, "rigid_binding_meV_per_A2": 16.25, "rise_of_second_sheet_by_the_dipole_eV": 0.107, "before_relaxing": {"symbols": ["Se", "Mo", "Se", "Se", "W", "Se", "Se", "W", "Se", "Se", "W", "Se", "Se", "Mo", "Se", "Se", "W", "Se", "Se", "W", "Se", "Se", "W", "Se", "Se", "Mo", "Se", "Se", "W", "Se", "Se", "W", "Se", "Se", "W", "Se", "Se", "Mo", "Se", "Se", "W", "Se", "Se", "W", "Se", "Se", "W", "Se", "S", "Pt", "S", "S", "Pt", "S", "S", "Pt", "S", "S", "Pt", "S", "S", "Pt", "S", "S", "Pt", "S", "S", "Pt", "S", "S", "Pt", "S", "S", "Pt", "S", "S", "Pt", "S", "S", "Pt", "S", "S", "Pt", "S", "S", "Pt", "S"], "cell": [[12.971563, 0.0, 0.0], [-6.485781, 11.233703, 0.0], [0.0, 0.0, 23.160977]], "positions": [[0.0, 1.873004, 7.0], [0.0, 0.0, 8.665257], [0.0, 1.873004, 10.330514], [-1.620821, 4.68035, 7.0], [-1.615969, 2.811588, 8.665257], [-1.620821, 4.68035, 10.330514], [3.242891, 1.872284, 7.003111], [1e-06, 5.610528, 8.665257], [3.242891, 1.872284, 10.327403], [1.620822, 4.68035, 7.0], [1.615969, 2.811588, 8.665257], [1.620822, 4.68035, 10.330514], [-3.24289, 7.489855, 7.0], [-3.24289, 5.616852, 8.665257], [-3.24289, 7.489855, 10.330514], [-4.863711, 10.297201, 7.0], [-4.858859, 8.42844, 8.665257], [-4.863711, 10.297201, 10.330514], [1e-06, 7.489136, 7.003111], [-3.24289, 11.22738, 8.665257], [1e-06, 7.489136, 10.327403], [-1.622068, 10.297201, 7.0], [-1.626921, 8.42844, 8.665257], [-1.622068, 10.297201, 10.330514], [6.485782, 1.873004, 7.0], [6.485782, 0.0, 8.665257], [6.485782, 1.873004, 10.330514], [4.864961, 4.68035, 7.0], [4.869813, 2.811588, 8.665257], [4.864961, 4.68035, 10.330514], [9.728673, 1.872284, 7.003111], [6.485782, 5.610528, 8.665257], [9.728673, 1.872284, 10.327403], [8.106604, 4.68035, 7.0], [8.101751, 2.811588, 8.665257], [8.106604, 4.68035, 10.330514], [3.242892, 7.489855, 7.0], [3.242891, 5.616852, 8.665257], [3.242892, 7.489855, 10.330514], [1.62207, 10.297201, 7.0], [1.626922, 8.42844, 8.665257], [1.62207, 10.297201, 10.330514], [6.485782, 7.489136, 7.003111], [3.242892, 11.22738, 8.665257], [6.485782, 7.489136, 10.327403], [4.863713, 10.297201, 7.0], [4.858861, 8.42844, 8.665257], [4.863713, 10.297201, 10.330514], [7.294689, 5.930874, 16.160977], [7.793595, 7.947179, 14.915245], [5.79797, 7.371092, 13.669514], [8.292501, 2.47435, 16.160977], [8.791407, 4.490655, 14.915245], [6.795783, 3.914568, 13.669514], [2.804533, 10.251529, 16.160977], [9.789219, 1.034131, 14.915245], [7.793595, 0.458044, 13.669514], [3.802345, 6.795005, 16.160977], [4.301251, 8.81131, 14.915245], [2.305627, 8.235223, 13.669514], [4.800157, 3.338481, 16.160977], [5.299063, 5.354786, 14.915245], [3.303439, 4.778699, 13.669514], [-0.687811, 11.11566, 16.160977], [6.296876, 1.898262, 14.915245], [4.301251, 1.322175, 13.669514], [0.310001, 7.659136, 16.160977], [0.808907, 9.675441, 14.915245], [-1.186717, 9.099354, 13.669514], [1.307813, 4.202612, 16.160977], [1.806719, 6.218917, 14.915245], [-0.188905, 5.64283, 13.669514], [2.305626, 0.746088, 16.160977], [2.804532, 2.762393, 14.915245], [0.808907, 2.186306, 13.669514], [-3.182343, 8.523267, 16.160977], [-2.683437, 10.539572, 14.915245], [-4.679061, 9.963485, 13.669514], [-2.18453, 5.066743, 16.160977], [-1.685624, 7.083048, 14.915245], [9.290314, 6.506961, 13.669514], [11.784845, 1.610219, 16.160977], [-0.687812, 3.626524, 14.915245], [10.288127, 3.050437, 13.669514], [6.296877, 9.387398, 16.160977], [0.31, 0.17, 14.915245], [4.800158, 10.827616, 13.669514]]}, "relaxed": {"symbols": ["Se", "Mo", "Se", "Se", "W", "Se", "Se", "W", "Se", "Se", "W", "Se", "Se", "Mo", "Se", "Se", "W", "Se", "Se", "W", "Se", "Se", "W", "Se", "Se", "Mo", "Se", "Se", "W", "Se", "Se", "W", "Se", "Se", "W", "Se", "Se", "Mo", "Se", "Se", "W", "Se", "Se", "W", "Se", "Se", "W", "Se", "S", "Pt", "S", "S", "Pt", "S", "S", "Pt", "S", "S", "Pt", "S", "S", "Pt", "S", "S", "Pt", "S", "S", "Pt", "S", "S", "Pt", "S", "S", "Pt", "S", "S", "Pt", "S", "S", "Pt", "S", "S", "Pt", "S", "S", "Pt", "S"], "cell": [[12.971563, 0.0, 0.0], [-6.485781, 11.233703, 0.0], [0.0, 0.0, 23.272326]], "positions": [[-0.001104, 1.873051, 7.002208], [-0.001693, 0.000248, 8.686149], [-0.006128, 1.869149, 10.377733], [-1.622084, 4.681918, 7.005356], [-1.618837, 2.811869, 8.692566], [-1.623195, 4.681135, 10.386818], [3.243004, 1.873977, 7.007314], [-0.000568, 5.611261, 8.695731], [3.237109, 1.874548, 10.378965], [1.621726, 4.6818, 7.005451], [1.613867, 2.812137, 8.692106], [1.619442, 4.679791, 10.386887], [-3.240726, 7.488043, 7.003313], [-3.241834, 5.618159, 8.69481], [-3.240763, 7.495401, 10.380847], [-4.864256, 10.298905, 7.0], [-4.856882, 8.42968, 8.686974], [-4.867022, 10.301515, 10.370974], [0.000554, 7.488815, 7.009087], [-3.242704, 11.230014, 8.689561], [0.001044, 7.489979, 10.384817], [-1.619388, 10.298701, 7.004088], [-1.624642, 8.430379, 8.693244], [-1.622973, 10.302128, 10.383147], [6.485834, 1.871592, 7.006046], [6.486316, 0.000399, 8.69568], [6.485095, 1.872037, 10.387698], [4.863738, 4.680589, 7.005169], [4.869223, 2.811865, 8.695147], [4.866685, 4.681336, 10.385773], [9.72751, 1.87243, 7.007779], [6.487531, 5.610023, 8.692379], [9.727168, 1.867337, 10.38046], [8.108969, 4.680632, 7.005181], [8.101715, 2.811134, 8.695489], [8.110564, 4.682761, 10.385655], [3.242146, 7.486563, 7.003755], [3.243272, 5.615111, 8.695112], [3.247719, 7.485141, 10.382739], [1.619859, 10.297141, 7.004819], [1.627787, 8.426425, 8.694308], [1.622907, 10.29377, 10.384638], [6.486768, 7.487738, 7.004819], [3.242048, 11.225907, 8.690785], [6.492553, 7.4912, 10.371697], [4.863871, 10.297252, 7.000549], [4.860133, 8.425616, 8.687818], [4.865881, 10.292193, 10.372794], [7.293667, 5.928539, 16.272326], [7.793003, 7.945189, 15.064107], [5.792766, 7.369422, 13.860103], [8.291184, 2.475088, 16.271994], [8.791126, 4.490537, 15.062209], [6.793689, 3.912978, 13.85094], [2.802306, 10.252727, 16.272062], [9.787666, 1.036382, 15.06368], [7.791935, 0.461247, 13.852041], [3.801745, 6.794765, 16.26996], [4.299629, 8.811865, 15.062657], [2.300909, 8.239938, 13.853341], [4.801075, 3.33875, 16.271652], [5.297499, 5.353013, 15.062239], [3.302464, 4.778837, 13.852103], [-0.687159, 11.116312, 16.272224], [6.297042, 1.898565, 15.063676], [4.306615, 1.320986, 13.854913], [0.310049, 7.658982, 16.269814], [0.808353, 9.676047, 15.061154], [-1.186228, 9.094402, 13.853476], [1.308373, 4.202925, 16.271376], [1.805786, 6.219134, 15.059389], [-0.187844, 5.643054, 13.848888], [2.306995, 0.74684, 16.271602], [2.805797, 2.762414, 15.062845], [0.8158, 2.188592, 13.856538], [-3.18179, 8.521617, 16.270968], [-2.681363, 10.538473, 15.063704], [-4.676638, 9.959476, 13.864676], [-2.18469, 5.065687, 16.270511], [-1.684992, 7.082233, 15.061482], [-3.682847, 6.501315, 13.854859], [11.784702, 1.610966, 16.270952], [-0.686892, 3.627537, 15.060755], [10.289892, 3.053103, 13.854448], [6.295453, 9.386933, 16.270512], [0.310126, 0.170331, 15.064451], [4.798425, 10.833531, 13.86147]]}}, "run_times": ["r²SCAN+rVV10 relaxation of a free sheet in VASP, on 5×5 k-points (12 atoms): 1,247 s on 16 vCPUs (Intel Xeon).", "r²SCAN and HSE06 bands of a free sheet in VASP, on 6×6 k-points (12 atoms): 261 s on 60 vCPUs (Intel Xeon).", "r²SCAN bands of a free sheet with spin–orbit coupling in VASP, on 6×6 k-points (12 atoms): 199 s on 60 vCPUs (Intel Xeon).", "r²SCAN+rVV10 relaxation of a free sheet in VASP, on 9×9 k-points (3 atoms): 196 s on 16 vCPUs (Intel Xeon).", "r²SCAN and HSE06 bands of a free sheet in VASP, on 18×18 k-points (3 atoms): 285 s on 16 vCPUs (AMD EPYC).", "r²SCAN bands of a free sheet with spin–orbit coupling in VASP, on 36×36 k-points (3 atoms): 313 s on 16 vCPUs (AMD EPYC).", "r²SCAN+rVV10 search for the stack's spacing in VASP, on 2×2 k-points (87 atoms): 2,393 s on 60 vCPUs (Intel Xeon).", "r²SCAN+rVV10 relaxation of the stack in VASP, on 2×2 k-points (87 atoms): 1,020 s on 60 vCPUs (Intel Xeon).", "r²SCAN+rVV10 energy and dipole of the stack in VASP, on 2×2 k-points (87 atoms): 475 s on 60 vCPUs (Intel Xeon).", "r²SCAN+rVV10 energy and dipole of the stack's lower sheet in VASP, on 2×2 k-points (48 atoms): 430 s on 60 vCPUs (Intel Xeon).", "r²SCAN+rVV10 energy and dipole of the stack's upper sheet in VASP, on 2×2 k-points (39 atoms): 465 s on 60 vCPUs (Intel Xeon)."]}